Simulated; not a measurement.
{"formula": "Ba2Zn4In3Ge", "space_group": "P-4m2", "property": "orbital make-up of the electronic states", "method": {"name": "r²SCAN, with Löwdin's projections of the states", "program": "our DFT code", "known_error": "In our tests on 61 crystals, our DFT code and VASP agreed within 0.05 eV on a centre and 1 point on a share nine times in ten, but another choice of orbitals often changes a share by 10 to 60% of itself, and typically moves a centre by 0.1 eV, or by 0.3 for an early metal's d and 0.7 for a metal's p."}, "notes": ["Our DFT code projects the states on free atoms' orbitals, made orthogonal by Löwdin's method, and our own script averages over energy, so counts and shares are approximate.", "A shell's centre is the mean energy of the middle 80% of its filled states, over all its element's atoms, and its marks are the means around their 10% and 90% points. Its count includes its share of the bonds, so a formally empty shell has one too.", "In our tests against measurement (in arXiv:1505.05245 and arXiv:2007.11150), r²SCAN put the d states of Zn and Cd 1.6 to 3.2 eV too high.", "Energies are from the Fermi level, and states are counted down to −17 eV. A shell may have gaps between its marks, so its centre is a mean and needn't be a level. Weight in a distant band can pull a mark far out, and the centre too.", "Densities of states are of both spins, and are converged to about 5%, except beside narrow peaks and in dips. Those at the Fermi level are averaged over about 0.1 eV, so beside a steep edge they take in its tail.", "The rest of the states lies in shells that aren't named, such as most elements' outer s, or in no orbital, as between the atoms. Most metals' empty p shells aren't projected on, so their neighbours' counts and shares take in part of that weight.", "The empty d shell of Ba is projected on for the shares, and not for the counts.", "The d shell of Ba is wide enough to take in part of the neighbours' states, so its weight at the Fermi level can be too high.", "These states are calculated without spin–orbit coupling, which would split Ba 5p and In 5p."], "structure": {"cell": {"a": 4.667, "c": 11.346}, "sites": [["Ba", "2g", 0, 0.5, 0.2529], ["Zn", "1a", 0, 0, 0], ["Zn", "1b", 0.5, 0.5, 0], ["Zn", "2g", 0, 0.5, 0.6284], ["In", "1c", 0.5, 0.5, 0.5], ["In", "2g", 0, 0.5, 0.8718], ["Ge", "1d", 0, 0, 0.5]], "relaxed_in": "r²SCAN", "starting_structure": "a calculated one from the Alexandria database"}, "values": {"filled_shells": {"Ba 5p": {"electrons_per_atom": 6.0, "centre_eV": -13.55, "lower_mark_eV": -13.7, "upper_mark_eV": -13.0}, "Zn 3d": {"electrons_per_atom": 10.0, "centre_eV": -7.33, "lower_mark_eV": -7.6, "upper_mark_eV": -7.1}, "In 5s": {"electrons_per_atom": 1.6, "centre_eV": -5.38, "lower_mark_eV": -8.0, "upper_mark_eV": -2.0}, "In 5p": {"electrons_per_atom": 3.0, "centre_eV": -2.09, "lower_mark_eV": -6.9, "upper_mark_eV": -0.4}, "Ge 4s": {"electrons_per_atom": 1.7, "centre_eV": -7.94, "lower_mark_eV": -9.6, "upper_mark_eV": -3.2}, "Ge 4p": {"electrons_per_atom": 3.4, "centre_eV": -2.42, "lower_mark_eV": -6.3, "upper_mark_eV": -0.5}}, "states_at_the_fermi_level_per_eV_per_atom": 0.44, "mean_states_per_eV_per_atom_in_ranges_from_the_fermi_level": {"−1.5 to 0 eV": 0.51, "−0.3 to 0 eV": 0.44, "0 to 0.3 eV": 0.39, "0 to 1.5 eV": 0.28}, "shares_at_the_fermi_level_percent": {"In 5p": 42, "Ba 5d": 26, "Ge 4p": 13, "In 5s": 4, "Ge 4s": 1, "Zn 3d": 1, "the rest": 13}, "states_at_the_fermi_level_per_eV_per_atom_of_its_element": {"Ba 5d": 0.57, "Zn 3d": 0.013, "In 5s": 0.064, "In 5p": 0.61, "Ge 4s": 0.062, "Ge 4p": 0.55}}, "ground_state": {"method": "r²SCAN", "program": "our DFT code", "energy_above_hull_meV_per_atom": 79, "magnetic_order": "none"}, "notes_on_the_results": {"notes": ["Within 1.5 eV of the Fermi level the density of states, per eV and atom and averaged over about 0.1 eV, is highest (0.68) at −0.75 eV. It stays above half of that from −2.23 to +0.33 eV, which reaches beyond those 1.5 eV. Within 1.5 eV of the Fermi level it is lowest (0.18) at +1.45 eV."]}, "run_times": {"this_property": ["Our DFT code, r²SCAN single point with density of states, 2 runs (10 atoms, 192 k-points, 1,176-point k-mesh for the density of states): 39 to 41 s each on 16 vCPUs (AMD EPYC).", "Of these, the runs added for the analysis of the shells (methods run: r²SCAN) used 11 vCPU-minutes.", "Of these, the runs added for the analysis of the Fermi level (methods run: r²SCAN) used 10 vCPU-minutes.", "A calculation may also rest on runs that weren't added for it."]}}